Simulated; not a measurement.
{"formula": "Cs2CdTe2", "space_group": "Ibam", "property": "spin–orbit splittings at the band edges", "method": {"name": "r²SCAN with spin–orbit coupling", "program": "dft", "known_error": "In our tests on 11 semiconductors with no atom heavier than tellurium, r²SCAN's split-off energies were typically 5% under the measured ones (in Carrier and Wei, arXiv:cond-mat/0403409), while its gaps are usually too narrow, and its spin splittings have had only one test against measurement (Sakano et al., arXiv:1205.3005)."}, "notes": ["The bands, and so the gap, were made self-consistent with spin–orbit coupling, with no atom moved.", "The crystal has an inversion, which with time reversal keeps every level twofold, so no band's spins are split.", "Coordinates of k are in the reciprocal axes of the conventional cell.", "The remaining notes are on the crystal's structure and ground state.", "The gap in r²SCAN+rVV10 is typically 20 to 30% too narrow, by our tests.", "With spin–orbit coupling a gap in r²SCAN+rVV10 is usually too narrow, so it needn't be nearer the real one than the gap without."], "values": {"r²SCAN_gap_without_the_coupling_eV": 2.53, "r²SCAN_gap_with_the_coupling_eV": 2.34, "valence_top_at": "near k = (0, 0, 0.17)", "conduction_bottom_at": "Γ", "valence_spin_splitting_meV": 0, "valence_spin_splitting_coefficient_α_eV_Å": 0, "conduction_spin_splitting_meV": 0, "conduction_spin_splitting_coefficient_α_eV_Å": 0}, "structure": {"cell": {"a": 7.908, "b": 15.341, "c": 7.398}, "sites": [["Cs", "8j", 0.1774, 0.3564, 0], ["Cd", "4a", 0, 0, 0.25], ["Te", "8j", 0.1907, 0.1042, 0]], "relaxed_in": "r²SCAN+rVV10", "starting_structure": "a calculated one, made by putting other elements into a structure from the Materials Project or the Crystallography Open Database and relaxing it with the learned potential PET-OMat"}, "ground_state": {"method": "r²SCAN+rVV10", "program": "dft", "energy_above_hull_meV_per_atom": 0, "magnetic_order": "none"}, "notes_on_the_results": {"notes": ["Without the coupling, neither edge is a threefold level that lies clear of the other bands, so no split-off energy is given."]}, "run_times": {"this_property": ["r²SCAN single point, 2 runs (10 atoms): 10 s (3×3×3 k-mesh) and 20 s (96 k-points) on 4 vCPUs (Intel Xeon).", "r²SCAN single point with band energies, 2 runs (10 atoms, 3×3×3 k-mesh): 25 s (bands at 31 k-points) and 51 s (bands at 27 k-points) on 4 vCPUs (Intel Xeon).", "r²SCAN+SOC single point with band energies (10 atoms, 3×3×3 k-mesh, with a search for the band edges over many further k-points): 19 s on 16 vCPUs (Intel Xeon).", "Together these used 12 vCPU-minutes."]}}